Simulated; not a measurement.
{"formula": "Y6GaSi2", "space_group": "Immm", "property": "relaxed structure and formation energy", "method": {"name": "r²SCAN", "program": "dft", "known_error": "On alloys and other crystals with few anions or none in our tests, it missed measured formation enthalpies by 0.05 eV per atom and volumes by 1.5% on average. Its competing phases and elements may have used any of our builds. Put on one zero, their energies agreed within 0.13 meV per atom in nine of ten, but about one magnetic run in fifty ended in another state."}, "notes": ["A learned potential took the relaxation's first steps, and DFT finished it. No distortion of lower symmetry was looked for, except any that an order of spins or orbitals brings, so the crystal may be unstable against one.", "The hull is built from a list of measured and predicted phases of these elements, in the same method. Most of those were relaxed by a learned potential and then loosely by DFT, which in a few left the potential's cell as it was.", "In our tests the cohesive energies of 22 transition metals missed by 0.4 eV per atom on average, and a compound carries its elements' errors in proportion.", "The states at the Fermi level are averaged over about 0.1 eV.", "A label such as Y1 counts that element's sites, in the structure's order.", "The formation energy is relative to hcp Y (ferromagnetic in r²SCAN, unlike the real metal; the moments lower that metal by about 40 meV per Y atom), α-Ga and diamond Si.", "Our list of phases has no other structure of this formula, so none was compared."], "structure": {"cell": {"a": 9.495, "b": 9.639, "c": 10.147}, "sites": [["Y", "8l", 0, 0.1967, 0.2434], ["Y", "8m", 0.2956, 0, 0.3234], ["Y", "8n", 0.2683, 0.1781, 0], ["Ga", "2a", 0, 0, 0], ["Ga", "2c", 0.5, 0.5, 0], ["Si", "4g", 0, 0.3669, 0], ["Si", "4j", 0.5, 0, 0.1166]], "relaxed_in": "r²SCAN", "before_relaxation": {"source": "a calculated one from the Alexandria database", "space_group": "Immm", "cell": {"a": 9.494, "b": 9.622, "c": 10.158}, "sites": [["Y", "8l", 0, 0.1978, 0.2433], ["Y", "8m", 0.295, 0, 0.3234], ["Y", "8n", 0.269, 0.1796, 0], ["Ga", "2a", 0, 0, 0], ["Ga", "2c", 0.5, 0.5, 0], ["Si", "4g", 0, 0.3668, 0], ["Si", "4j", 0.5, 0, 0.1169]]}}, "values": {"formation_energy_eV_per_atom": -0.615, "energy_above_hull_meV_per_atom": 31, "cohesive_energy_eV_per_atom": 4.71, "band_gap_eV": 0.0, "states_at_fermi_level_per_eV_per_atom": 0.64, "unenhanced_sommerfeld_coefficient_mJ_per_K2_per_mol_of_atoms": 1.51, "density_g_per_cm3": 4.72, "volume_Å3_per_atom": 25.8, "magnetic_order": "none", "dimensions_of_bonding": 3, "is_polar": false, "nearest_neighbours_Å": {"Si–Si": 2.37, "Y–Si": 2.86, "Y–Ga": 3.07}, "neighbours": {"Y1": "2 Si at 2.97 and 3.25 Å, 2 Ga at 3.11 and 3.22 Å and 9 Y at 3.48 to 3.79 Å", "Y2": "3 Si (1 at 2.86 and 2 at 2.94 Å), 1 Ga at 3.33 Å and 9 Y at 3.48 to 3.71 Å", "Y3": "3 Si (2 at 3.03 and 1 at 3.13 Å), 2 Ga at 3.07 and 3.80 Å and 9 Y at 3.43 to 3.71 Å", "Ga1": "8 Y (4 at 3.07 and 4 at 3.11 Å)", "Ga2": "12 Y (4 at 3.22, 4 at 3.33 and 4 at 3.80 Å) [icosahedron]", "Si1 and Si2": "1 Si at 2.37 to 2.57 Å and 8 Y at 2.86 to 3.25 Å"}, "shortest_distances_of_other_pairs_Å": {"Ga–Si": 3.54}, "lowest_mixture_of_other_formulas": [{"formula": "Y5Si3", "space_group": "P6_3/mcm", "share_of_atoms": 0.593, "formation_energy_eV_per_atom": -0.784, "structure_is_from": "the Materials Project"}, {"formula": "Y3Ga2", "space_group": "I4/mcm", "share_of_atoms": 0.278, "formation_energy_eV_per_atom": -0.653, "structure_is_from": "the Materials Project"}, {"formula": "Y", "share_of_atoms": 0.13}], "energy_above_that_mixture_meV_per_atom": 31}, "notes_on_the_results": {"notes": ["The relaxed crystal is itself among the listed phases, one from Alexandria.", "Weak moments appear on a coarse mesh of k-points, but the finest leaves only a net 0.54 μB in its cell of 18 atoms, which counts as a trace."]}, "run_times": {"relaxation_and_ground_state": ["The learned potential PET-MAD, first guess at the structure, which DFT may not use (18 atoms): 9 s on 4 vCPUs (AMD EPYC).", "r²SCAN single point, 2 runs (18 atoms): 15 s (96 k-points, light settings) and 38 s (3×3×3 k-mesh, spin-polarised) on 4 vCPUs (AMD EPYC).", "r²SCAN single point, 9 runs (18 atoms, spin-polarised): from 14 s to 1.7 min (both of those: 96 k-points, light settings) on 16 vCPUs (AMD EPYC), summing to 5.5 min.", "r²SCAN relaxation (18 atoms, 96 k-points, spin-polarised, 6 steps): 52 s on 16 vCPUs (AMD EPYC).", "r²SCAN single point with band energies (18 atoms, 96 k-points, bands at 107 k-points): 23 s on 16 vCPUs (AMD EPYC).", "Together these used 1.9 vCPU-hours."]}}